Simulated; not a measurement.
{"material": "amorphous SiO₂/largely crystalline HfO₂ with an oxide layer of Ti", "family": "dipole layers between amorphous silica and largely crystalline hafnia", "design": {"dopant": "Ti", "codopant": null, "share": 50}, "added_cations_1e14_per_cm2": {"Ti": 7.26}, "method": "Learned potentials made this structure. NEP89 quenched the two films, and PET-MAD relaxed them, and then, with every mass set to 25 u, melted the middle of the stack at 5000 K, held it at 3200 K for 4.5 ps, cooled it to 1400 K in 9 ps and then to 100 K, and relaxed it. r²SCAN at 500 eV (PAW, Γ point, dipole correction) then relaxed it for up to 12 steps, towards 0.12 eV/Å. Atoms tagged 0 stayed where the potentials put them, and those tagged 2 moved as one body. The undoped stacks' and crystalline oxides' values were calculated beforehand in the DFT code, with the same PAW files. A threshold shift is the vacuum step of a blank, which is the same stack with a layer of HfO₂, less this stack's.", "check_against_measurements": "This method missed its check: for six elements, differences between mean shifts were 0.32 V off, where 0.25 was allowed and predicting no change gives 0.44. That supports a large change's direction, and not its size. The other quantities are unchecked. Measured with Ti alone, in other stacks: about +0.25 V for 1 nm of its oxide (Maeng et al., Applied Physics Letters 96, 082905, 2010).", "limits": "There is no silicon channel, gate metal or fixed charge, and the layer was put at the interface by hand. The potentials have no explicit long-range electrostatics. PET-MAD's energies favour large dipoles more than r²SCAN's do, so it probably exaggerates differences between layers. The slab's free faces can set its gap. The melt's height is fixed by an assumed volume for each oxide, which the added thickness mostly repeats.", "note": "This is one small glass. Its step scatters from glass to glass by 0.6 to 1.2 V, depending on the layer, so only the mean of many is a prediction. A state's shares are as the DFT code divides it among the atoms, and another division would give other shares.", "zero_of_the_shifts": "The blank only adds HfO₂ to HfO₂, which should shift nothing, yet its vacuum step lies 0.26 ± 0.05 V from that of the stack with no layer, for an unknown cause. So the zero of these shifts is unsure by about that much, and those from the blank were mostly more negative than the measured ones. This layer's mean shift is negative from the blank and positive from the stack with no layer, so the calculation doesn't show which way it moves a threshold.", "threshold_shift_of_all_cells_V": {"mean": -0.029, "standard_error": 0.062, "cells": 127, "mean_from_the_stack_with_no_layer": 0.234}, "r2SCAN": {"vacuum_step_hafnia_less_silica_eV": -1.212, "slab_gap_eV": 2.748, "highest_filled_state_shares": {"O": 0.94, "Si": 0.0, "Hf": 0.05, "Ti": 0.01}, "lowest_empty_state_shares": {"O": 0.18, "Si": 0.0, "Hf": 0.01, "Ti": 0.8}, "threshold_shift_V": -0.018, "largest_force_left_eV_per_angstrom": 0.079, "dopants": {"Ti": {"effective_coordination_number": 4.39, "oxygen_bond_angstrom": 1.874, "share_of_its_oxygens_on_Si": 0.37, "share_of_its_oxygens_on_Hf": 0.57}}, "Si_O_Si_bridges": 41, "oxygens_on_one_Si": 14, "O_O_bonds": 0}, "structure_from_the_learned_potentials": {"cell_angstrom": [10.5, 10.5, 29.0], "elements": "O Si O O Si Si O O O O O Si O Si O Si O O Si O O O O Si Si O Si O Si O Si O O O Si Si O O Si O O O Si O Si O Si Si Si O O O Si Si O O O Si O O O O O O O Si O O O O O O O O O Hf Hf O O O O O O O O Hf O O O O O O O Hf O O O O O O Hf Hf O O O O Hf O Hf Hf O O O Hf Hf O O O O Hf O O O Hf O Hf O O O Hf Hf Hf O Hf O Hf O Hf Hf Hf Hf O O Hf O O O Ti O O O Ti O O O O O O Ti Ti Ti Ti Ti O O O O Ti", "tags": "100000110010011000101101101111001010101110010001001100001110001000001010212211122222122112221212211112211111122111121221112122222222221111221111111111111111111111111111", "positions_angstrom": [[8.362, 9.466, 9.692], [5.124, 1.172, 6.271], [5.323, 3.706, 8.609], [8.865, 1.651, 5.974], [7.66, 2.62, 6.493], [10.136, 1.412, 6.944], [7.536, 1.372, 12.9], [3.397, 7.698, 11.626], [8.237, 4.099, 6.24], [4.528, 6.225, 8.615], [10.256, 7.602, 12.688], [8.641, 9.618, 8.101], [7.549, 8.554, 5.249], [1.877, 0.516, 9.636], [3.614, 6.47, 14.396], [0.167, 6.698, 8.635], [8.772, 8.165, 7.399], [3.753, 8.69, 9.076], [3.379, 9.004, 10.671], [9.89, 0.076, 7.822], [0.925, 3.71, 10.286], [5.151, 1.753, 12.691], [0.75, 8.021, 7.839], [9.547, 6.844, 11.482], [8.792, 1.893, 13.922], [2.434, 0.303, 8.134], [7.334, 8.642, 10.66], [8.048, 7.351, 11.271], [2.215, 4.221, 11.121], [3.361, 4.449, 10.033], [5.025, 7.752, 8.659], [9.002, 6.321, 5.43], [6.233, 1.817, 10.354], [10.246, 2.674, 7.972], [8.758, 3.827, 11.775], [6.013, 2.256, 8.806], [5.119, 10.033, 17.829], [3.163, 4.462, 7.211], [10.4, 2.663, 9.615], [1.76, 8.721, 14.081], [6.81, 9.491, 11.918], [3.552, 1.296, 5.89], [1.809, 5.321, 6.909], [1.887, 9.622, 10.453], [9.44, 5.14, 6.459], [1.423, 5.681, 8.462], [2.34, 0.419, 6.525], [6.769, 6.356, 17.171], [8.935, 7.883, 5.79], [7.305, 10.165, 7.376], [0.426, 1.168, 9.919], [9.416, 3.122, 13.074], [4.047, 4.688, 8.603], [1.264, 8.144, 6.29], [5.156, 1.198, 7.909], [0.493, 4.634, 6.189], [6.137, 8.047, 9.771], [6.496, 2.248, 11.891], [9.021, 2.973, 10.412], [9.471, 5.82, 7.936], [0.996, 1.225, 6.119], [10.416, 8.448, 5.386], [7.06, 4.859, 16.584], [2.024, 6.709, 6.043], [6.22, 2.295, 5.781], [6.49, 9.203, 6.328], [7.465, 2.416, 8.097], [5.609, 8.139, 7.183], [10.386, 7.101, 10.135], [2.268, 9.375, 6.002], [2.928, 1.519, 10.368], [5.518, 10.246, 5.593], [4.378, 4.955, 23.701], [10.474, 4.915, 19.823], [6.862, 10.204, 21.933], [8.337, 3.204, 23.32], [9.504, 6.911, 19.539], [8.244, 8.373, 19.962], [1.916, 5.455, 12.137], [1.612, 3.201, 21.934], [4.38, 8.453, 23.698], [6.86, 3.205, 21.938], [9.585, 3.213, 21.733], [4.38, 1.454, 23.698], [8.162, 2.397, 15.327], [5.748, 4.955, 22.228], [4.338, 10.206, 21.741], [7.976, 9.882, 17.566], [6.416, 7.457, 16.017], [1.613, 6.701, 21.937], [1.938, 1.449, 23.748], [9.632, 1.456, 23.686], [0.572, 6.873, 18.088], [0.499, 4.951, 22.22], [4.452, 3.168, 17.773], [7.192, 8.455, 23.749], [1.937, 4.949, 23.75], [8.145, 1.334, 19.903], [4.893, 1.198, 15.486], [1.727, 0.951, 16.098], [9.189, 2.992, 19.742], [0.502, 8.45, 22.217], [4.334, 6.706, 21.742], [2.922, 5.696, 16.896], [5.461, 8.348, 20.142], [6.776, 2.14, 17.601], [5.86, 10.3, 13.395], [2.741, 3.215, 12.308], [8.252, 8.532, 16.054], [0.503, 1.45, 22.216], [7.193, 1.453, 23.748], [9.95, 0.806, 14.123], [2.909, 8.284, 16.797], [9.026, 10.086, 19.562], [1.6, 8.702, 18.372], [1.938, 8.452, 23.748], [7.658, 3.983, 18.952], [6.862, 6.704, 21.938], [1.615, 10.202, 21.931], [5.703, 3.176, 19.239], [5.508, 5.055, 20.127], [3.118, 8.251, 19.547], [9.631, 4.956, 23.694], [6.352, 0.417, 16.702], [9.633, 8.452, 23.689], [8.338, 6.702, 23.321], [4.333, 3.209, 21.743], [9.585, 6.705, 21.732], [7.191, 4.954, 23.751], [3.083, 3.2, 23.327], [8.339, 10.202, 23.318], [5.75, 1.453, 22.226], [9.588, 10.205, 21.732], [3.085, 10.2, 23.324], [0.299, 8.446, 20.058], [4.33, 10.018, 19.609], [5.326, 1.387, 20.065], [3.43, 2.355, 16.276], [3.084, 6.7, 23.327], [5.751, 8.454, 22.226], [1.644, 5.091, 18.362], [7.113, 3.742, 11.947], [2.518, 0.186, 18.745], [0.983, 1.388, 18.128], [2.15, 0.721, 13.365], [9.377, 5.271, 11.736], [5.274, 6.484, 17.929], [2.392, 5.028, 13.91], [2.953, 5.604, 19.629], [8.176, 6.903, 17.822], [8.992, 6.94, 15.049], [3.983, 6.965, 16.38], [9.671, 2.732, 17.737], [0.026, 10.084, 18.103], [1.873, 3.154, 17.72], [7.135, 9.942, 14.989], [4.64, 8.97, 14.169], [3.036, 3.648, 14.926], [1.0, 10.484, 14.658], [4.479, 6.677, 19.801], [3.276, 1.414, 12.15], [0.078, 7.418, 14.458], [3.32, 8.058, 13.427], [1.011, 5.789, 14.701], [0.314, 1.614, 20.005], [4.138, 10.093, 11.691], [10.242, 9.077, 15.47], [7.996, 3.314, 16.971]]}, "structure_after_r2SCAN": {"cell_angstrom": [10.5, 10.5, 29.0], "elements": "O Si O O Si Si O O O O O Si O Si O Si O O Si O O O O Si Si O Si O Si O Si O O O Si Si O O Si O O O Si O Si O Si Si Si O O O Si Si O O O Si O O O O O O O Si O O O O O O O O O Hf Hf O O O O O O O O Hf O O O O O O O Hf O O O O O O Hf Hf O O O O Hf O Hf Hf O O O Hf Hf O O O O Hf O O O Hf O Hf O O O Hf Hf Hf O Hf O Hf O Hf Hf Hf Hf O O Hf O O O Ti O O O Ti O O O O O O Ti Ti Ti Ti Ti O O O O Ti", "tags": "100000110010011000101101101111001010101110010001001100001110001000001010212211122222122112221212211112211111122111121221112122222222221111221111111111111111111111111111", "positions_angstrom": [[8.392, 9.404, 9.691], [5.124, 1.172, 6.271], [5.323, 3.706, 8.609], [8.865, 1.651, 5.974], [7.66, 2.62, 6.493], [10.136, 1.412, 6.944], [7.566, 1.017, 12.716], [3.295, 7.462, 11.33], [8.237, 4.099, 6.24], [4.528, 6.225, 8.615], [10.216, 7.297, 12.683], [8.641, 9.618, 8.101], [7.549, 8.554, 5.249], [1.888, 0.484, 9.639], [3.684, 5.668, 14.319], [0.167, 6.698, 8.635], [8.772, 8.165, 7.399], [3.753, 8.69, 9.076], [3.302, 8.901, 10.637], [9.89, 0.076, 7.822], [0.882, 3.766, 10.292], [5.116, 1.521, 12.69], [0.75, 8.021, 7.839], [9.484, 6.607, 11.454], [8.89, 1.378, 13.646], [2.434, 0.303, 8.134], [7.363, 8.53, 10.62], [8.031, 7.19, 11.193], [2.211, 4.19, 11.116], [3.364, 4.384, 10.033], [5.025, 7.752, 8.659], [9.002, 6.321, 5.43], [6.194, 1.729, 10.325], [10.246, 2.674, 7.972], [8.736, 3.573, 11.8], [6.013, 2.256, 8.806], [4.919, 9.037, 17.56], [3.163, 4.462, 7.211], [10.402, 2.667, 9.607], [1.831, 8.097, 13.872], [6.766, 9.305, 11.866], [3.552, 1.296, 5.89], [1.809, 5.321, 6.909], [1.833, 9.573, 10.428], [9.44, 5.14, 6.459], [1.423, 5.681, 8.462], [2.34, 0.419, 6.525], [6.674, 5.464, 16.929], [8.935, 7.883, 5.79], [7.305, 10.165, 7.376], [0.475, 1.196, 9.928], [9.526, 2.699, 12.927], [4.047, 4.688, 8.603], [1.264, 8.144, 6.29], [5.156, 1.198, 7.909], [0.493, 4.634, 6.189], [6.177, 7.969, 9.713], [6.484, 1.962, 11.904], [8.987, 2.895, 10.344], [9.471, 5.82, 7.936], [0.996, 1.225, 6.119], [10.416, 8.448, 5.386], [6.902, 3.962, 16.334], [2.024, 6.709, 6.043], [6.22, 2.295, 5.781], [6.49, 9.203, 6.328], [7.465, 2.416, 8.097], [5.609, 8.139, 7.183], [10.389, 6.945, 10.166], [2.268, 9.375, 6.002], [2.988, 1.408, 10.404], [5.518, 10.246, 5.593], [4.216, 3.934, 23.455], [10.372, 3.909, 19.611], [6.701, 9.183, 21.688], [8.176, 2.183, 23.074], [9.348, 5.912, 19.305], [8.119, 7.403, 19.733], [2.141, 5.378, 12.242], [1.451, 2.18, 21.689], [4.219, 7.432, 23.452], [6.698, 2.184, 21.692], [9.423, 2.192, 21.487], [4.219, 0.433, 23.452], [8.315, 1.777, 15.101], [5.586, 3.934, 21.982], [4.176, 9.185, 21.495], [7.807, 8.935, 17.353], [6.404, 6.611, 15.803], [1.451, 5.68, 21.691], [1.776, 0.428, 23.502], [9.471, 0.435, 23.441], [0.435, 5.879, 17.852], [0.338, 3.93, 21.974], [4.383, 2.072, 17.541], [7.03, 7.434, 23.503], [1.776, 3.928, 23.504], [7.992, 0.374, 19.623], [4.802, 0.234, 15.179], [1.634, 0.024, 15.898], [9.074, 2.018, 19.498], [0.341, 7.429, 21.972], [4.172, 5.685, 21.496], [2.774, 4.7, 16.633], [5.309, 7.338, 19.896], [6.74, 1.237, 17.293], [5.562, 9.768, 13.329], [2.554, 3.051, 12.272], [8.125, 7.76, 15.747], [0.341, 0.429, 21.971], [7.032, 0.432, 23.502], [9.964, 0.183, 13.764], [2.643, 7.328, 16.517], [8.901, 9.114, 19.352], [1.429, 7.72, 18.144], [1.776, 7.431, 23.502], [7.566, 3.056, 18.74], [6.7, 5.683, 21.692], [1.454, 9.181, 21.686], [5.641, 2.153, 18.999], [5.354, 4.031, 19.861], [2.986, 7.235, 19.255], [9.469, 3.936, 23.448], [6.208, -0.515, 16.552], [9.471, 7.432, 23.443], [8.177, 5.681, 23.076], [4.171, 2.188, 21.497], [9.424, 5.684, 21.487], [7.029, 3.933, 23.505], [2.922, 2.179, 23.081], [8.177, 9.182, 23.072], [5.588, 0.432, 21.98], [9.427, 9.184, 21.487], [2.923, 9.179, 23.078], [0.152, 7.455, 19.822], [4.171, 9.013, 19.366], [5.199, 0.363, 19.805], [3.298, 1.408, 16.042], [2.923, 5.679, 23.081], [5.589, 7.434, 21.98], [1.485, 4.096, 18.122], [7.118, 3.456, 12.061], [2.367, -0.809, 18.543], [0.857, 0.409, 17.916], [2.181, 0.316, 13.302], [9.299, 5.052, 11.803], [5.163, 5.577, 17.671], [2.413, 4.31, 13.941], [2.814, 4.606, 19.347], [8.073, 5.876, 17.651], [8.975, 6.146, 14.858], [3.807, 6.044, 16.228], [9.618, 1.829, 17.53], [-0.131, 9.126, 17.865], [1.801, 2.158, 17.474], [6.99, 9.16, 14.798], [4.588, 8.119, 13.669], [3.046, 2.754, 14.728], [0.97, 9.769, 14.351], [4.344, 5.669, 19.558], [3.264, 1.23, 12.191], [0.047, 6.72, 14.364], [3.188, 7.159, 13.119], [0.954, 5.036, 14.594], [0.163, 0.589, 19.783], [4.111, 9.913, 11.664], [10.168, 8.363, 15.249], [7.938, 2.485, 16.745]]}, "run_times": ["melt and quench of 2 cells with the learned potential PET-MAD, 64 runs (168 atoms): 2,288 to 5,323 s each on 4 vCPUs (AMD EPYC, Intel Xeon).", "r²SCAN relaxation, 128 runs (168 atoms): 71 to 881 s each on 16 vCPUs (AMD EPYC, Intel Xeon).", "HSE06 single point, 4 runs (168 atoms): 429 to 846 s each on 16 vCPUs (AMD EPYC, Intel Xeon)."]}